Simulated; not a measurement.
{"formula": "Hf4Te5S", "space_group": "C2/m", "property": "Bader charges", "method": {"name": "r²SCAN+rVV10, with Bader's analysis of the density", "program": "our DFT code", "known_error": "In our tests on over 100 crystals, our DFT code's and VASP's mean charges of an element differed by 0.01 e in the median, and by about 0.3 e at most, in perchlorates, where our DFT code's match a calculation with all the electrons."}, "notes": ["Sites are numbered by element in the order of the structure's list, and are given only where an element's atoms differ by 0.05 e or more.", "A Bader charge is not an oxidation state: in a salt it's usually smaller, and in an alloy it also counts how the atoms share the space.", "Our own script averages the atoms' charges, and gives any maximum of the density on a bond between two like atoms of a non-metal or metalloid to those atoms.", "Electrons between the atoms, as in an electride, count as an atom's unless the density has a maximum there.", "The values leave out spin–orbit coupling."], "values": {"mean_charges_e": {"Hf": 1.66, "Te": -0.94, "S": -1.96}, "charges_of_unlike_sites_e": {"Hf1": 1.69, "Hf2": 1.64, "Te1": -1.0, "Te2": -0.98, "Te3": -0.87}, "mean_basin_volumes_Å3": {"Hf": 14.7, "Te": 35.1, "S": 21.6}}, "structure": {"cell": {"a": 17.277, "b": 3.855, "c": 7.876, "beta": 102.56}, "sites": [["Hf", "4i", 0.1466, 0, 0.571], ["Hf", "4i", 0.499, 0, 0.7113], ["Te", "2a", 0, 0, 0], ["Te", "4i", 0.3282, 0, 0.6825], ["Te", "4i", 0.3342, 0, 0.1582], ["S", "2c", 0, 0, 0.5]], "relaxed_in": "r²SCAN+rVV10", "starting_structure": "a calculated one from the Alexandria database"}, "ground_state": {"method": "r²SCAN+rVV10", "program": "our DFT code", "energy_above_hull_meV_per_atom": 71, "magnetic_order": "none"}, "run_times": {"this_property": ["Our DFT code, r²SCAN+rVV10 single point with Bader charges (10 atoms, 405 k-points): 22 s on 16 vCPUs (Intel Xeon)."]}}